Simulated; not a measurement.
{"formula": "Bi2S3", "space_group": "Pnma", "property": "the elastic constants, and the bulk, shear and Young's moduli", "method": {"name": "small strains, starting from the crystal as relaxed in vdW-DF-cx", "program": "VASP 6.6.1", "run_in": "vdW-DF-cx", "as_run": ["VASP strained the relaxed crystal, in vdW-DF-cx."], "by_quantity": ["bulk modulus: vdW-DF-cx, Hill's mean"], "in_general": "The cell is strained slightly along each independent direction, its atoms are relaxed, and the elastic constants are read from the stresses, in the ground state's own method and magnetic order. The moduli are Hill's means for a dense polycrystal at 0 K. They say how a perfect crystal gives at first, and nothing of when it yields or breaks. Our DFT code, VASP or ABINIT gives the forces and stresses, and our own scripts fit the constants to them. Outside our DFT code they also relax the atoms, and they correct VASP's stress for its cutoff."}, "notes": ["VASP strained the relaxed crystal, in vdW-DF-cx."], "structure": {"cell": {"a": 11.155, "b": 3.978, "c": 10.97}, "sites": [["Bi", "4c", 0.0049, 0.25, 0.1747], ["Bi", "4c", 0.3337, 0.25, 0.9678], ["S", "4c", 0.0504, 0.25, 0.6295], ["S", "4c", 0.2181, 0.25, 0.3037], ["S", "4c", 0.3772, 0.25, 0.5576]], "relaxed_in": "vdW-DF-cx", "starting_structure": "a measured one from the Crystallography Open Database"}, "values": {"bulk_modulus_in_GPa": 41, "shear_modulus_in_GPa": 23, "Young's_modulus_in_GPa": 57}, "notes_on_the_results": {"notes": ["Elastic constants in GPa (atoms relaxed under strains of about 1%, x along a and y in the plane of a and b): C₁₁ = 55.5, C₁₂ = 27.3, C₁₃ = 22.7, C₂₂ = 92.4, C₂₃ = 31.4, C₃₃ = 72.3, C₄₄ = 34.9, C₅₅ = 25.2, C₆₆ = 13.1.", "A polycrystal, by Hill's mean: bulk modulus 41.3 GPa, shear modulus 22.6 GPa, Young's modulus 57.3 GPa, Poisson's ratio 0.27."]}, "run_times": {"this_calculation": ["The learned potential PET-OMat, finite-difference Hessian to precondition DFT's relaxation, 7 runs (20 atoms): 10 to 11 s each on 4 vCPUs (AMD EPYC), summing to 74 s.", "VASP, vdW-DF-cx relaxation in a fixed cell for the elastic constants, 7 runs (20 atoms, 40 k-points): from 6.2 min (3 steps) to 40 min (4 steps) on 32 vCPUs (AMD EPYC), summing to 98 min.", "Together these used 52 vCPU-hours."]}}